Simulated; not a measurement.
{"formula": "Mn2TaGa", "space_group": "P4/mmm", "property": "magnetic ground state among collinear orders", "method": {"name": "r²SCAN", "program": "dft", "known_error": "On metals of V to Ni other than oxides and halides in our tests, it told rightly whether a magnet has a net moment or is an antiferromagnet in 82 of 96, made strong magnets' net moments 14% too large on average, and gave moments to 13 of 22 that have no magnetic order. Its competing phases and elements may have used any of our builds. Put on one zero, their energies agreed within 0.13 meV per atom in nine of ten, but about one magnetic run in fifty ended in another state."}, "notes": ["The moments are spins alone, and a site's is that within a sphere whose radius is about 0.4 of its atom's shortest bond.", "The values with spin–orbit coupling rest on a further run, with no atom moved and the spins started along c. All the others leave it out.", "The polarisation is averaged over about 0.1 eV.", "Moments that are too large can reverse the polarisation's sign, as they do in iron.", "In our tests r²SCAN made most magnetic metals' net moments too large, a few by over half. A weak moment can be several times too large, and even a large one may not be real.", "The magnetic orders were compared without spin–orbit coupling, which is strong on Ta, and can change which is lowest."], "caution": "Some of these results are doubtful; see the notes after them.", "structure": {"cell": {"a": 4.208, "c": 3.243}, "sites": [["Mn", "2e", 0, 0.5, 0.5], ["Ta", "1a", 0, 0, 0], ["Ga", "1c", 0.5, 0.5, 0]], "relaxed_in": "r²SCAN", "starting_structure": "a calculated one from the Alexandria database"}, "values": {"magnetic_order": "ferrimagnetic", "kind_of_order_is_decided_in_this_method": true, "net_moment_μB_per_formula_unit": 4.19, "magnetisation_T": 0.85, "site_moments_μB": {"Mn": 2.8, "Ta": -0.8, "Ga": -0.1}, "spin_polarisation_at_fermi_level_percent": 42, "with_spin_orbit": {"sizes_of_spin_moments_μB": {"Mn": 2.81, "Ta": 0.79}, "net_spin_moment_μB_per_formula_unit": 4.23}, "without_it_on_the_same_k_points": {"sizes_of_spin_moments_μB": {"Mn": 2.8, "Ta": 0.81}, "net_spin_moment_μB_per_formula_unit": 4.19}, "list_of_orders": [{"order": "parallel spins on Mn with Ta opposed", "energy_meV_per_magnetic_atom": 0}, {"order": "spins opposed in none of the Mn–Mn pairs at 2.98 Å and half at 3.24 Å", "energy_meV_per_magnetic_atom": 23}, {"order": "spins opposed in none of the Mn–Mn pairs at 2.98 Å and all at 3.24 Å", "energy_meV_per_magnetic_atom": 30}, {"order": "spins opposed in all of the Mn–Mn pairs at 2.98 Å and none at 3.24 Å", "energy_meV_per_magnetic_atom": 130}]}, "ground_state": {"method": "r²SCAN", "program": "dft", "energy_above_hull_meV_per_atom": 98}, "notes_on_the_results": {"notes": ["By their coarse meshes of k-points, the list's energies can be several meV off.", "Another structure of this formula, one from the Materials Project in space group Fm-3m, lies 30 meV per atom below the crystal.", "This is the lowest state found from 24 collinear starts. The list's distances and energies, per Mn, are from rougher runs with fewer k-points, on one structure close to the final one. With the two compared states relaxed and with the full k-points, the best other state of short period whose large spins aren't parallel (spins opposed in none of the pairs at 2.98 Å and all at 3.24 Å) lies 28 meV per Mn higher. An order that turns over less often, as with two layers up and two down, or unevenly, as with one spin in four, lies closer to parallel spins, at +18.4 meV per Mn with the full k-points, but isn't counted as the best other state. The list leaves out further states, from +156 up."]}}